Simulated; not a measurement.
{"formula": "Sr3SF3", "space_group": "R-3", "property": "dielectric response", "method": {"name": "r²SCAN perturbation theory, at 0 K", "program": "dft", "known_error": "In our tests against measurements, in r²SCAN, electronic permittivities of main-group and closed-shell compounds were typically 4% too high (65 crystals), and static ones under 20 were 4% off (85, mostly measured at room temperature)."}, "notes": ["In our tests on crystals that have gaps under 1.5 eV and no Pb or Bi, the electronic permittivity was up to 40% off.", "The indices and the reflectance, at normal incidence, hold well below the gap and above the vibrations, and the polarisability is by Clausius and Mossotti's relation. A single permittivity is a mean over directions, and the single index and the reflectance follow from the mean electronic permittivity. The principal indices are listed lowest first, and the birefringence is their spread.", "Tensors have x along a and y in the plane of a and b, and a Born tensor is that of the atom at its site's listed position, with a row for each direction of the field.", "The listed frequencies are harmonic, at Γ and transverse, with each degenerate set given once. Stability away from Γ wasn't calculated.", "The remaining notes are on the crystal's structure and ground state.", "The gap in r²SCAN is typically 20 to 30% too narrow, by our tests."], "caution": "Some of these results are doubtful; see the notes after them.", "structure": {"cell": {"a": 7.192, "c": 20.649}, "sites": [["Sr", "18f", -0.0002, 0.3307, 0.4142], ["S", "6c", 0, 0, 0.1666], ["F", "18f", -0.0006, 0.3344, 0.6268]], "relaxed_in": "r²SCAN", "starting_structure": "a calculated one from the Alexandria database"}, "values": {"static_permittivity": 9.72, "electronic_permittivity": 4.19, "ionic_permittivity": 5.53, "refractive_index": 2.05, "principal_refractive_indices": [2.026, 2.057, 2.057], "birefringence": 0.031, "reflectance_below_the_gap": 0.118, "electronic_polarisability_Å3_per_formula_unit": 19.0, "static_permittivity_tensor": [[9.94, 0, 0], [0, 9.94, 0], [0, 0, 9.28]], "electronic_permittivity_tensor": [[4.23, 0, 0], [0, 4.23, 0], [0, 0, 4.11]], "born_charges_e": [{"site": "Sr", "mean": 2.25, "tensor": [[2.19, -0.01, -0.03], [-0.01, 2.25, 0.02], [0.04, -0.19, 2.3]]}, {"site": "S", "mean": -2.12, "tensor": [[-2.48, 0, 0], [0, -2.48, 0], [0, 0, -1.42]]}, {"site": "F", "mean": -1.54, "tensor": [[-1.32, 0.13, 0.17], [0.13, -1.47, -0.14], [0.17, -0.18, -1.83]]}], "infrared_active_frequencies_cm-1": [110, 117, 149, 149, 178, 194, 199, 215, 215, 238, 272, 274], "permittivity_that_each_adds": [0.08, 0.11, 0.01, 0.2, 0.0, 2.44, 0.85, 1.17, 0.2, 0.26, 0.17, 0.04], "other_optical_frequencies_cm-1": [86, 107, 120, 136, 151, 168, 187, 194, 212, 223, 233, 259, 272, 284], "highest_polar_longitudinal_frequency_cm-1": 339}, "ground_state": {"method": "r²SCAN", "program": "dft", "energy_above_hull_meV_per_atom": 60, "magnetic_order": "none"}, "notes_on_the_results": {"notes": ["The least direct gap is only 1.37 eV in r²SCAN, whose gaps are usually too narrow, so the electronic permittivity and the figures that grow with it may be too large. In our tests r²SCAN's ε∞ was 7% above measurement in GaAs, but 29% in Cu₂O, whose band edge has d states.", "Of the 5.53 that the ions add to the mean permittivity, 2.44 comes from the vibration at 194 cm⁻¹ (kinetic energy 64% F, 20% S and 17% Sr), 1.17 from that at 215 cm⁻¹ (47% S, 29% F and 24% Sr) and 0.85 from that at 199 cm⁻¹ (63% F, 25% S and 12% Sr). The lowest vibration that adds 0.1 or more is at 117 cm⁻¹ (91% Sr), and adds 0.11. The polar vibrations' mean frequency, weighted by what each adds and taken over inverse squares, is 197 cm⁻¹.", "The lowest optical vibration's kinetic energy is 96% Sr, and the highest one's 84% F and 13% S.", "The structure's symmetry forbids piezoelectricity."]}, "run_times": {"this_property": ["r²SCAN DFPT Γ-point phonons, permittivity and Born charges with their ground state (14 atoms, 98 k-points, further k-points of its own for the field's response): 1.7 min on 16 vCPUs (Intel Xeon)."]}}